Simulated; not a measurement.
{"formula": "CoTcO5", "space_group": "C2/c", "property": "refractive index and optical absorption", "method": {"name": "r²SCAN+U by independent particles, moved to HSE06's gap, without excitons, local fields, phonons or spin–orbit coupling", "program": "dft", "known_error": "We have no test on magnets, and in our tests on 54 other crystals with direct gaps over 1.2 eV, it missed the refractive index measured below the gap by 3% on average."}, "notes": ["In a magnet one shift for all transitions is crude, and those within an ion's own shell, which colour many such crystals, are missing.", "The onsets share the error of HSE06's gap. In our tests on 44 magnetic insulators of 3d metals, HSE06 missed the measured gap, mostly an edge of absorption, by 0.7 eV on average, and was usually too wide.", "Coordinates of k are in the reciprocal axes of the conventional cell.", "The remaining notes are on the crystal's structure and ground state.", "In our tests on oxides, the gap in r²SCAN with a U missed measured ones by 0.5 eV on average, and was about as often too wide as too narrow.", "r²SCAN+U can choose the wrong magnetic order, or give one to a crystal that really has none."], "structure": {"cell": {"a": 7.128, "b": 9.122, "c": 6.854, "beta": 110.23}, "sites": [["Co", "4a", 0, 0, 0], ["Tc", "4e", 0, 0.3337, 0.25], ["O", "4e", 0, 0.9576, 0.25], ["O", "8f", 0.0871, 0.2213, 0.1003], ["O", "8f", 0.1904, 0.4406, 0.4088]], "relaxed_in": "r²SCAN+U (U = 2.3 eV on Co)", "starting_structure": "a calculated one from the Alexandria database"}, "values": {"refractive_index_at_long_wavelengths": 2.26, "electronic_permittivity": 5.12, "refractive_index_at_589_nm": 2.47, "refractive_index_at_589_nm_by_polarisation": {"nearly perpendicular to the bc plane": 2.18, "along b": 2.31, "at 3° from c": 2.86}, "birefringence_at_long_wavelengths": 0.465, "birefringence_at_589_nm": 0.68, "abbe_number": null, "onset_of_direct_absorption_at_1_per_μm_eV": 2.62, "onset_above_band_gap_eV": 0.04, "onset_of_direct_absorption_at_10_per_μm_eV": 3.01, "direct_absorption_at_589_nm_per_μm": 0, "efficiency_of_an_ideal_solar_cell_0.5_μm_thick_by_direct_absorption_percent": 9.8}, "ground_state": {"method": "r²SCAN+U", "program": "dft", "energy_above_hull_meV_per_atom": 92, "magnetic_order": "antiferromagnetic"}, "notes_on_the_results": {"notes": ["Every transition is moved up by 0.99 eV, which makes the least direct gap 2.59 eV, as in HSE06. That is also its band gap.", "The transition across r²SCAN+U's least direct gap, at the zone-boundary point k = (0.5, 0.5, −0.5), is weak: its Kane energy 2|p|²/m is 0.22 eV, as a mean over polarisations. No transition at that point up to 3.0 eV higher has a mean Kane energy of 1 eV.", "Some polarisation reaches 1 per μm at 2.59 eV, and at 2.86 eV all of them do, a spread of 0.28 eV. The first polarisation lies along b and the last at 18° from a, 90° apart.", "Up to 10 eV, the mean ε₂, smoothed by 0.1 eV, has peaks of 6.9 at 3.5 eV, 6.0 at 4.9 eV and 4.2 at 7.7 eV.", "The mean index rises by 0.2542 from 656 to 486 nm, for an Abbe number of 5.8, which doesn't count, since the crystal absorbs at or near those wavelengths.", "Sunlight (AM1.5G) offers 5.2 mA/cm² above the band gap of 2.59 eV, of which a film 500 nm thick on a mirror, with no reflection at its front, absorbs 4.6. With only the radiative loss of a perfect absorber with that gap, a film's efficiency would be 9.8%."]}, "run_times": {"this_property": ["HSE06 single point with band energies (14 atoms, 45 k-points, bands at 6 k-points, spin-polarised): 25 s on 16 vCPUs (AMD EPYC).", "r²SCAN+U single point with independent-particle optics (14 atoms, 192 k-points, 127 bands, k·p interpolation between the k-points, spin-polarised): 1.7 min on 16 vCPUs (Intel Xeon).", "r²SCAN+U single point with independent-particle optics (14 atoms, 192 k-points, 1 k-point for the optics, 41 empty bands, spin-polarised): 4.0 min on 16 vCPUs (Intel Xeon).", "Together these used 99 vCPU-minutes."]}}